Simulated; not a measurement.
{"formula": "BaPaZnP3", "space_group": "P2_1/m", "property": "Bader charges", "method": {"name": "r²SCAN+rVV10, with Bader's analysis of the density", "program": "our DFT code", "known_error": "In our tests on over 100 crystals, our DFT code's and VASP's mean charges of an element differed by 0.01 e in the median, and by about 0.3 e at most, in perchlorates, where our DFT code's match a calculation with all the electrons."}, "notes": ["Sites are numbered by element in the order of the structure's list, and are given only where an element's atoms differ by 0.05 e or more.", "A Bader charge is not an oxidation state: in a salt it's usually smaller, and in an alloy it also counts how the atoms share the space.", "Our own script averages the atoms' charges, and gives any maximum of the density on a bond between two like atoms of a non-metal or metalloid to those atoms.", "The values leave out spin–orbit coupling.", "The remaining notes are on the crystal's structure and ground state.", "Few compounds of Pa have been made, so a missing competing phase is likelier than usual."], "caution": "The crystal's structure or ground state is in some doubt; see the notes after the results.", "values": {"mean_charges_e": {"Ba": 1.4, "Pa": 2.0, "Zn": 0.53, "P": -1.31}, "charges_of_unlike_sites_e": {"P1": -1.34, "P2": -1.39, "P3": -1.21}, "mean_basin_volumes_Å3": {"Ba": 27.7, "Pa": 20.2, "Zn": 13.6, "P": 30.9}}, "structure": {"cell": {"a": 8.622, "b": 4.094, "c": 9.109, "beta": 105.5}, "sites": [["Ba", "2e", 0.1992, 0.25, 0.242], ["Pa", "2e", 0.6766, 0.25, 0.1583], ["Zn", "2e", 0.0856, 0.25, 0.5975], ["P", "2e", 0.1183, 0.25, 0.8653], ["P", "2e", 0.5398, 0.25, 0.8465], ["P", "2e", 0.793, 0.25, 0.4713]], "relaxed_in": "r²SCAN+rVV10", "starting_structure": "a calculated one from the Alexandria database"}, "ground_state": {"method": "r²SCAN+rVV10", "program": "our DFT code", "energy_above_hull_meV_per_atom": 29, "magnetic_order": "none"}, "notes_on_the_results": {"notes": ["The remaining notes are on the crystal's structure and ground state.", "At its size, the gap in r²SCAN+rVV10 is typically 20 to 40% too narrow, by our tests, and can be under half the real one."]}, "run_times": {"this_property": ["Our DFT code, r²SCAN+rVV10 single point with Bader charges (12 atoms, 120 k-points): 24 s on 16 vCPUs (Intel Xeon)."]}}